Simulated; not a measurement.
{"series": "The residual resistivity of CuAl2 (θ phase) with F between the sites", "what_changes": "their number", "about": "These values are gathered from the members' own records, and the series may have further members that aren't given here. A pair of members is compared in the methods that have both. The methods disagree on it if two put it in opposite orders, each by more than any stated margin, and it's otherwise too close to tell if one is within that margin. Signs are counted likewise. A percentage is null where the mean size is within the margin. Agreement between methods doesn't show that they're right.", "quantities": [{"quantity": "the residual resistivity, in µΩ·cm", "methods_and_checks": ["The Kubo–Greenwood formula on plane-wave DFT in VASP, with our own extrapolation from an added scattering rate η to none, in three random supercells of about 200 sites, with their atoms at rest after relaxations by a learned potential and then PBEsol. That potential alone chose the place between the sites. The cells' scatter leaves a value unsure by several per cent or more, in all the methods alike, so close members' order is unsure. We didn't calculate whether a crystal would hold so much disorder. We compared about 680 of our results with about 3 defects for each 100 sites, in PBEsol, with the dilute limit by another method and program, which they needn't match exactly. In hosts with ample carriers, about 530 defects with no spin gave a median of 0.99 times that limit, with four fifths between 0.78 and 1.22 times, and all between 0.3 and 2.5. Another 70 weak scatterers, whose limit is under 5 µΩ·cm, gave 0.8 to 2.3 times, and 34 that were run with spin 0.2 to 1.9. In semimetals and other hosts with few carriers, 46 gave 0.1 to 3.3 times. That leaves out the cases that we call unresolved and ten whose guests lay in another place, and no larger amount was compared. The functionals share these errors, so their spread is no bound on them. This method narrowly passed its lab check on crystals. r²SCAN (or PBEsol, for three with moments) was off by a factor of 1.32 on average, where our limit for passing is 1.35, against the measured residual resistivities of 21 crystals with 2 to 26% of vacancies or solutes. It gave 0.6 to 1.3 times the measured value, but 3.5 times for one nitride whose perfect crystal is unstable. It put in the right order all ten pairs that differ only in amount, and whose measured values differ by over 20%. None had interstitials or exchanged atoms, and none was of NiAl, TiN, Ru, Mo, Rh or Ir."], "members": [{"member": "2.9 for each 100 of all its sites", "note": "In r²SCAN, PBEsol and LDA the cells differ so much that the value is over 15% unsure.", "r²SCAN": 12.5, "PBEsol": 11.5, "LDA": 11.1}, {"member": "6.2 for each 100 of all its sites", "r²SCAN": 22.2, "PBEsol": 20.6, "LDA": 20.0}, {"member": "11.9 for each 100 of all its sites", "note": "A cell changed its shape by 4%, which a film's surroundings might not allow.", "r²SCAN": 41.7, "PBEsol": 41.8, "LDA": 42.3}], "agreement": {"margin": 2.0, "all methods": {"on_each_member's_sign": {"agree": 3, "disagree": 0}, "on_each_pair's_order": {"agree": 3, "disagree": 0}}, "PBEsol against r²SCAN": {"on_each_member's_sign": {"agree": 3, "disagree": 0}, "on_each_pair's_order": {"agree": 3, "disagree": 0}, "mean_difference": -0.833, "mean_absolute_difference_as_percent_of_the_mean_size": 3.5, "mean_absolute_difference_in_changes_between_members_as_percent_of_their_mean_size": 5.8}, "LDA against r²SCAN": {"on_each_member's_sign": {"agree": 3, "disagree": 0}, "on_each_pair's_order": {"agree": 3, "disagree": 0}, "mean_difference": -1.0, "mean_absolute_difference_as_percent_of_the_mean_size": 5.5, "mean_absolute_difference_in_changes_between_members_as_percent_of_their_mean_size": 9.6}}}]}